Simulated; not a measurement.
{"formula": "Cs5PtBi2", "space_group": "R-3m", "property": "electric field gradients and quadrupole couplings", "method": {"name": "r²SCAN+rVV10", "program": "dft", "known_error": "These runs use the DFT code's usual PAW data, as the ground state did."}, "notes": ["Spin–orbit coupling is left out, which can move the gradients at and beside Pt and Bi. In our tests it moved some heavy elements' by next to nothing, and Bi's in Bi₂Se₃ by over half.", "We haven't compared a gradient at Pt with measurement, so the known error doesn't cover it.", "The gradients are those of the magnetic state, whose order, uneven filling of the orbitals or slight distortion can give a site a gradient or an asymmetry that the structure's symmetry forbids. Where it makes a site's atoms differ, the largest is given. An NQR line leaves out the hyperfine field of that order, which would split it.", "The remaining notes are on the crystal's structure and ground state.", "The ground state's two gaps alone don't show whether spin–orbit coupling has inverted the bands.", "r²SCAN+rVV10 can give a metal moments that are too large, or that the real one lacks, and can choose the wrong order."], "caution": "Some of these results are doubtful; see the notes after them.", "structure": {"cell": {"a": 6.403, "c": 30.063}, "sites": [["Cs", "3a", 0, 0, 0], ["Cs", "6c", 0, 0, 0.1441], ["Cs", "6c", 0, 0, 0.2807], ["Pt", "3b", 0, 0, 0.5], ["Bi", "6c", 0, 0, 0.4115]], "relaxed_in": "r²SCAN+rVV10", "starting_structure": "a calculated one from the Alexandria database"}, "values": {"sites": {"Cs1": {"Vzz_1e21_V_per_m2": -1.12, "asymmetry": 0.0, "isotope": "133Cs", "quadrupole_coupling_size_MHz": 0.092, "highest_NQR_line_MHz": 0.02}, "Cs2": {"Vzz_1e21_V_per_m2": 9.5, "asymmetry": 0.0, "isotope": "133Cs", "quadrupole_coupling_size_MHz": 0.788, "highest_NQR_line_MHz": 0.169}, "Cs3": {"Vzz_1e21_V_per_m2": 4.44, "asymmetry": 0.0, "isotope": "133Cs", "quadrupole_coupling_size_MHz": 0.368, "highest_NQR_line_MHz": 0.079}, "Pt": {"Vzz_1e21_V_per_m2": -27.8, "asymmetry": 0.0}, "Bi": {"Vzz_1e21_V_per_m2": -12.6, "asymmetry": 0.0, "Vzz_axis": "along c (towards a neighbouring Pt)", "isotope": "209Bi", "quadrupole_coupling_size_MHz": 128, "highest_NQR_line_MHz": 21.4}}}, "ground_state": {"method": "r²SCAN+rVV10", "program": "dft", "energy_above_hull_meV_per_atom": 34, "magnetic_order": "antiferromagnetic", "kind_of_order_is_decided_in_this_method": false}, "notes_on_the_results": {"notes": ["The gradients are for atoms at rest. Vzz is the tensor's principal value of largest size. A coupling is the size of eQVzz/h, for the isotope's tabulated quadrupole moment Q (Stone, IAEA, INDC(NDS)-0833, 2021, and for Bi arXiv:2503.19488). A site's number counts its element's sites in the structure's order.", "By Löwdin's projections in the DFT code, Bi's p orbital along the axis of Vzz holds 1.25 electrons, and the two across it 1.24 each on average. These counts move charge from anions to cations, so they compare only between sites with like neighbours, and to about 0.03 electron. In our tests an imbalance of under 0.2 electron followed the gradient poorly.", "The gradient at Pt is what is left of large parts that cancel.", "At Cs1, Cs2, Cs3 and Pt, a coarser mesh of k-points may change the gradient by up to a quarter, or by 0.04 × 10²¹ V/m² where it is small.", "The remaining notes are on the crystal's structure and ground state.", "The magnetic order is undecided, since the lowest states are too close to rank with confidence."]}, "run_times": {"this_property": ["r²SCAN+rVV10 single point with electric field gradients (16 atoms, 338 k-points, spin-polarised): 2.3 min on 16 vCPUs (Intel Xeon).", "r²SCAN+rVV10 single point with electric field gradients on a coarser k-mesh as a check (16 atoms, 128 k-points, spin-polarised): 2.9 min on 4 vCPUs (Intel Xeon).", "r²SCAN+rVV10 single point (16 atoms, 128 k-points, spin-polarised): 59 s on 16 vCPUs (Intel Xeon).", "Together these used 64 vCPU-minutes."]}}